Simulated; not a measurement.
{"formula": "TaP", "space_group": "I4_1md", "property": "surface energy and work function", "of": {"face": "(1 0 1)", "terminations": ["half a plane of P, with Ta at 1.06 Å beneath it as cut", "half a plane of P, with P at 0.80 Å and Ta at 1.33 Å beneath it as cut"]}, "method": {"name": "r²SCAN on a slab", "program": "dft", "known_error": "In our r²SCAN tests, work functions were 0.2 eV too low on average and up to 0.7 (37 faces of 16 crystals), and five elements' mean surface energies within 21% of measurement; compounds' are untested."}, "notes": ["The surface stress is rough: in our test on one face of a metal, it went from 0.8 to 1.9 N/m with the mesh and the thickness.", "The cut leaves half of one plane on each side, and a face that ends in a whole plane can have very different values.", "The cut breaks 25.4 Ta–P (2.52 to 2.53 Å) and 15.2 Ta–Ta (3.30 to 3.32 Å) bonds per nm², for the two new faces together.", "The slab's two sides differ, so its energy and stress are their means, and any pair of numbers is in the order of the terminations.", "The slab is bare and stoichiometric. A learned potential (PET-OMat) chose its cut and starting positions, from which r²SCAN relaxed it, with its middle held. A reconstruction may have been missed, and no other thickness was tried.", "The values leave out spin–orbit coupling."], "caution": "Some of these results are doubtful; see the notes after them.", "structure": {"cell": {"a": 3.324, "c": 11.391}, "sites": [["Ta", "4a", 0, 0, 0], ["P", "4a", 0, 0, 0.4168]], "relaxed_in": "r²SCAN", "starting_structure": "a calculated one from the Materials Project", "slab": {"atoms": 40, "thickness_A": 16.0, "surface_cell": {"a": 6.16, "b": 6.65, "gamma": 74.4}}}, "values": {"mean_surface_energy_J_per_m2": 2.61, "work_function_eV": [4.73, 5.37], "mean_tensile_surface_stress_averaged_over_directions_N_per_m": 2.1, "outer_atoms_move_out_from_slab_middle_A": [{"P": 0.24}, {"P": -0.03}]}, "ground_state": {"method": "r²SCAN", "program": "dft", "energy_above_hull_meV_per_atom": 0, "magnetic_order": "none"}, "notes_on_the_results": {"notes": ["Relaxing forms new Ta–P bonds of 2.45 Å in place of severed ones.", "It moves P atoms by up to 2.0 Å, so the values are of a face that has rearranged, and may no longer end as it was cut.", "Another cut of this face gives 2.78 J/m², as the mean of its two sides.", "The remaining notes are on the crystal's structure and ground state.", "The ground state's bands, in r²SCAN, touch or overlap only slightly, and that functional can close a real gap."]}, "run_times": {"this_property": ["The learned potential PET-OMat, first guess at the structure, which DFT may not use (4 atoms): 12 s on 4 vCPUs (Intel Xeon).", "The learned potential PET-OMat, screening and relaxations of candidate slabs, 4 runs (at most 112 atoms): from 31 s (1 face) to 2.5 min (12 faces) on 16 vCPUs, summing to 4.5 min.", "r²SCAN relaxation in a fixed cell, 3 runs (cell with vacuum): from 53 s (20 atoms, 66 k-points, 6 steps) to 1.9 min (40 atoms, 36 k-points, 7 steps) on 16 vCPUs (AMD EPYC), summing to 4.2 min.", "r²SCAN relaxation in a fixed cell (12 atoms, 121 k-points, cell with vacuum, 5 steps): 33 s on 4 vCPUs (Intel Xeon Platinum 8488C).", "r²SCAN single point, 4 runs: from 30 s (8 atoms, 1,701 k-points) to 2.8 min (40 atoms, 81 k-points, cell with vacuum) on 16 vCPUs (AMD EPYC), summing to 5.2 min.", "r²SCAN single point, 4 runs: from 35 s (12 atoms, 289 k-points, cell with vacuum) to 95 s (4 atoms, 3,094 k-points) on 4 vCPUs, summing to 4.0 min.", "Together these used 4.0 vCPU-hours.", "These runs were for 4 cuts of its faces together."]}}